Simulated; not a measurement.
{"material": "rutile TiO₂ with 1 Zn for Ti and 2 Sb for Ti in 8 formula units, in the lowest arrangement found, stress-free", "wanted": "its energy against competing phases", "series": ["rutile TiO₂ with 1 Zn for Ti in 8 formula units, made neutral, in the lowest arrangement found, stress-free: what makes it neutral changes", "rutile TiO₂ with 1 M for Ti and 2 Sb for Ti in 8 formula units, in the lowest arrangement found, stress-free: M changes", "rutile TiO₂ with n times 1 Zn for Ti and 2 Sb for Ti, in the lowest arrangement found, stress-free: the share changes", "rutile TiO₂ with 1 Zn for Ti and 2 M for Ti in 8 formula units, in the lowest arrangement found, stress-free: M changes"], "method": "Plane-wave PAW DFT in VASP 6.6.1 (a patched build, r10), at 0 K and without spin, in a neutral periodic cell, Ti₅ZnSb₂O₁₆. It has a cutoff of 600 eV, mostly the GW potentials, a correction for Pulay stress, and 16 k-points, moved a quarter of a step off Γ. The learned potential PET-MAD relaxed all 12 distinct arrangements of the added and missing atoms. It then searched for distortions from 202 shaken starts, and PBEsol relaxed its lowest 6 minima and went on from the lowest. The arrangements had two searches, of which the second and longer favoured symmetric ones, and replaced the first only if PBEsol put it 3 meV per formula unit lower. As the cell repeats, its added Sb and Zn atoms form an endless network of sites under 4.7 Å apart. Each functional relaxed the atoms and the lattice itself, and went on downhill wherever a vibration at Γ was unstable, alone or with a strain, whose stiffness was taken from the learned potential. So only distortions with this cell's period were tried. Each other phase has its own search and relaxations, in a cell and on a k-mesh of its own. The α-PbO₂-type cell had no test of its vibrations in DFT. HSE06's energies are for the r²SCAN+rVV10 structures, as PBEsol's on a fine k-mesh plus the hybrid's change from it on a coarse one.", "definitions": "A formula unit is that of the undoped host, TiO₂, with its share of any added or missing atoms. Energies have no zero-point or thermal part, and no surfaces. A cell's framework is the bonds of the cations on Ti's sites, up to 1.3 times each one's mean length. The cell counts as its phase while it keeps most of the ideal framework's bonds, gains few others, and keeps roughly its shape, so it may be tilted, distorted, or rebuilt around a dopant. Coordinations are Hoppe's effective ones.", "known_errors": ["Against measurements, where the first method is judged by marks that were set beforehand.", "The enthalpy from undoped rutile to anatase, brookite and α-PbO₂-type TiO₂, in r²SCAN+rVV10, PBEsol, the LDA and HSE06: 3 changes are off by 169%, 287%, 240% and 305% of their mean size (mark 50%); the sign is right in 0, 0, 0 and 0 of 3 (mark 100%). That misses.", "Every method here puts undoped anatase, brookite and α-PbO₂-type TiO₂ below rutile, though all three are measured to lie above it.", "In four cases, finer k-meshes moved these energies by up to 1.5 meV per formula unit (6% of that difference), and HSE06's by up to 4 meV (1% of that one).", "A doped cell is one arrangement, and not an average over them. So the arrangement, and the cell's shape, can decide the sign of a change, and of a trend with the share.", "The learned potential slightly favours polar forms. Of the first 135 cells that were searched again from another seed, two ended lower, by 1 and 4 meV per formula unit. "], "the anatase phase's energy over the rutile one's, in meV per formula unit": {"r²SCAN+rVV10": 109.7, "PBEsol": 42.3, "LDA": 79.0, "HSE06": 20.2, "methods_agree_on_the_sign": "yes"}, "the α-PbO₂-type phase's energy over the rutile one's, in meV per formula unit": {"r²SCAN+rVV10": -21.6, "PBEsol": -20.3, "LDA": -28.9, "HSE06": -1.0, "methods_agree_on_the_sign": "too close to tell"}, "changes": {"from": "rutile TiO₂, stress-free", "the anatase phase's energy over the rutile one's, in meV per formula unit": {"r²SCAN+rVV10": 114.0, "PBEsol": 105.1, "LDA": 113.6, "HSE06": 111.5, "methods_agree_on_the_sign": "yes"}, "the α-PbO₂-type phase's energy over the rutile one's, in meV per formula unit": {"r²SCAN+rVV10": 5.0, "PBEsol": 2.1, "LDA": -0.4, "HSE06": 5.2, "methods_agree_on_the_sign": "too close to tell"}}, "each_phase_in_r²SCAN+rVV10": {"rutile": {"space_group": "Imm2", "a_b_c_A": [4.62, 4.62, 3.021], "volume_per_formula_unit_A3": 32.23, "mean_bond_A_and_coordination": {"Ti": [1.95, 5.7], "Sb": [1.979, 6.0], "Zn": [2.062, 6.0]}, "framework's_bonds": {"ideal": 48, "lost": 0, "new": 0}, "largest_shift_from_an_ideal_site_A": 0.18, "HSE06_gap_eV": 3.66}, "anatase": {"space_group": "P2", "a_b_c_A": [3.817, 3.817, 9.79], "volume_per_formula_unit_A3": 35.66, "mean_bond_A_and_coordination": {"Ti": [1.945, 5.7], "Sb": [1.97, 6.0], "Zn": [2.071, 5.7]}, "framework's_bonds": {"ideal": 48, "lost": 0, "new": 0}, "largest_shift_from_an_ideal_site_A": 0.16, "HSE06_gap_eV": 3.83}, "α-PbO₂-type": {"space_group": "C2", "a_b_c_A": [4.576, 5.569, 4.965], "volume_per_formula_unit_A3": 31.63, "mean_bond_A_and_coordination": {"Sb": [1.984, 6.0], "Ti": [1.939, 5.4], "Zn": [2.066, 5.6]}, "framework's_bonds": {"ideal": 48, "lost": 0, "new": 0}, "largest_shift_from_an_ideal_site_A": 0.15, "HSE06_gap_eV": 3.97}}, "run_times": ["a search with the learned potential PET-MAD, 3 runs (24 atoms): 52 to 113 s each on 16 vCPUs (AMD EPYC, Intel Xeon).", "a search with the learned potential PET-MAD, 3 runs (24 atoms): 94 to 156 s each on 32 vCPUs (AMD EPYC, Intel Xeon).", "PBEsol relaxation in VASP, 18 runs (24 atoms): 69 to 1,039 s each on 16 vCPUs (AMD EPYC, Intel Xeon).", "PBEsol forces on displaced atoms in VASP, 8 runs (24 atoms): 712 to 1,639 s each on 16 vCPUs (AMD EPYC).", "r²SCAN+rVV10 relaxation in VASP, 4 runs (24 atoms): 606 to 1,538 s each on 16 vCPUs (AMD EPYC, Intel Xeon).", "PBEsol permittivity and Born charges by perturbation theory in VASP, 3 runs (24 atoms): 1,247 to 2,399 s each on 16 vCPUs (AMD EPYC, Intel Xeon).", "r²SCAN+rVV10 forces on displaced atoms in VASP, 9 runs (24 atoms): 579 to 1,458 s each on 16 vCPUs (AMD EPYC, Intel Xeon).", "r²SCAN+rVV10 forces on a crystal that slides across the grid in VASP, 2 runs (24 atoms): 467 to 904 s each on 16 vCPUs (AMD EPYC, Intel Xeon).", "r²SCAN+rVV10 relaxation under constant forces in VASP, 2 runs (24 atoms): 1,064 to 1,465 s each on 16 vCPUs (AMD EPYC).", "r²SCAN+rVV10 levels on a fine mesh in VASP (24 atoms): 599 s on 16 vCPUs (AMD EPYC).", "PBEsol relaxation under constant forces in VASP (24 atoms): 788 s on 16 vCPUs (AMD EPYC).", "PBEsol levels on a fine mesh in VASP, 4 runs (24 atoms): 183 to 425 s each on 16 vCPUs (AMD EPYC, Intel Xeon).", "LDA relaxation in VASP, 3 runs (24 atoms): 93 to 393 s each on 16 vCPUs (AMD EPYC).", "LDA forces on displaced atoms in VASP, 3 runs (24 atoms): 162 to 917 s each on 16 vCPUs (AMD EPYC, Intel Xeon).", "LDA permittivity and Born charges by perturbation theory in VASP (24 atoms): 1,779 s on 16 vCPUs (AMD EPYC).", "LDA relaxation under constant forces in VASP (24 atoms): 520 s on 16 vCPUs (AMD EPYC).", "LDA levels on a fine mesh in VASP (24 atoms): 289 s on 16 vCPUs (AMD EPYC).", "HSE06 single point in VASP, 3 runs (24 atoms): 663 to 897 s each on 32 vCPUs (AMD EPYC, Intel Xeon).", "dielectric-dependent hybrid single point in VASP (24 atoms): 632 s on 32 vCPUs (AMD EPYC)."]}